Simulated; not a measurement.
{"formula": "ScHfRu2", "space_group": "Fm-3m", "property": "optical response and colour of a metal", "method": {"name": "r²SCAN", "program": "dft", "known_error": "In our tests on 21 metals, its reflectance near 633 nm missed the measured one by 4 percentage points in the median, but by 19 to 28 in copper, TiN and AuAl₂, and in an earlier test by 38 in VN."}, "notes": ["The spectrum is that of independent particles, without local fields or spin–orbit coupling. The free electrons' damping isn't calculated, but taken as 0.1 eV. The transitions between bands are smeared by 0.1 eV, and their lifetimes, which would smooth peaks and dips, are left out.", "A reflectance is a flat surface's at normal incidence, and the colour is that of its mirror reflection in daylight. They and ε are means over polarisations. The film is free-standing and has that mean ε, and the sunlight is AM1.5G. The sphere is far smaller than the wavelength, and a value for a range is a mean over photon energy. The dip is the lowest clear local minimum from 390 to 750 nm, and its place is only rough.", "The lowest plasmon is taken as the first energy at which ε₁ rises through zero with an ε₂ under 2, or under 5 if that zero is sharp. The strongest peak of energy loss can lie far higher. Over 8 eV ε₁ often grazes zero, so the plasmon can be many eV wide, and another zero could have counted. Its energy hasn't been tested against measurement."], "values": {"unscreened_plasma_energy_of_free_electrons_eV": 6.12, "lowest_plasmon_eV": 11.79, "interband_onset_eV": null, "reflectance_percent": {"450 nm": 43, "550 nm": 47, "633 nm": 49, "650 nm": 49}, "permittivity_at_633_nm": {"ε1": 5.6, "ε2": 19}, "dip_in_reflectance": {"wavelength_nm": 430, "reflectance_percent": 43}, "interband_ε2": {"0.5 eV": 29, "0.75 eV": 16, "1 eV": 5.6, "1.25 eV": 5.1, "1.5 eV": 14, "2 eV": 18, "3 eV": 15, "5 eV": 17}, "colour_CIELAB": {"L*": 74, "a*": -1, "b*": 4, "C*": 4}, "sunlight_absorbed_by_an_opaque_piece_percent": 46, "daylight_through_a_10_nm_film_percent": 26, "absorption_of_a_small_sphere_in_water_um2_per_um3": {"400 to 700 nm": 12, "700 to 1350 nm": 7.9}, "mean_interband_ε2_from_800_to_2500_nm": 13}, "structure": {"cell": {"a": 6.415}, "sites": [["Sc", "4a", 0, 0, 0], ["Hf", "4b", 0.5, 0.5, 0.5], ["Ru", "8c", 0.25, 0.25, 0.25]], "relaxed_in": "r²SCAN", "starting_structure": "a calculated one from the Materials Project"}, "ground_state": {"method": "r²SCAN", "program": "dft", "energy_above_hull_meV_per_atom": 0, "magnetic_order": "none"}, "notes_on_the_results": {"notes": ["The mean ε₁ first rises through zero at 1.28 eV, but with an ε₂ of 7.2 that is too damped to count as a plasmon. The lowest zero that is sharp, or has little loss, is the plasmon at 11.79 eV.", "Up to 8 eV, the mean ε₂ of the transitions between bands has local peaks of 33 at 0.6 eV, 19 at 1.8 eV, 23 at 4.0 eV and 13 at 5.8 eV. It is already over 1 at 0.3 eV, the lowest energy that is looked at, so no onset is given. A clear window, in which it stays under 1 just above the plasmon, is looked for only where the plasmon lies under 5 eV.", "Between 0.5 and 5 eV, a small sphere of it in water absorbs with its most prominent peak at 1.23 eV, where its cross-section for each volume is 19 μm² per μm³ and ε is −3.3 + 7.0i. By 5 eV that cross-section has risen further, to 31. The sphere's plasmon needs ε₁ near −3.5 and a small ε₂."]}, "run_times": {"this_property": ["r²SCAN single point with independent-particle optics (4 atoms, 1,024 k-points, 41 empty bands, k·p interpolation between the k-points): 99 s on 4 vCPUs (AMD EPYC)."]}}